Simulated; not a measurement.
{"formula": "Ti3ZnAl2", "space_group": "P4/mmm", "property": "a calculation that gave no result", "of": {"calculation": "the spins' linear response", "settings": {"transition": "Curie", "functional": "r2SCAN"}}, "method": {"name": "the spins' linear response, for the crystal as relaxed in r²SCAN", "program": "dft"}, "notes": ["The remaining notes are on the crystal's structure and ground state.", "r²SCAN can give a metal moments that are too large, or that the real one lacks, and can choose the wrong order."], "caution": "The crystal's structure or ground state is in some doubt; see the notes after the results.", "structure": {"cell": {"a": 2.808, "c": 12.094}, "sites": [["Ti", "1a", 0, 0, 0], ["Ti", "2g", 0, 0, 0.3382], ["Zn", "1d", 0.5, 0.5, 0.5], ["Al", "2h", 0.5, 0.5, 0.1682]], "relaxed_in": "r²SCAN", "starting_structure": "a calculated one from the Alexandria database"}, "ground_state": {"method": "r²SCAN", "program": "dft", "energy_above_hull_meV_per_atom": 0, "magnetic_order": "ferromagnetic", "kind_of_order_is_decided_in_this_method": false}, "notes_on_the_results": {"notes": ["The calculation in r²SCAN gave no ordering temperature. The response couldn't be completed, as happens where a moment dies on the finer mesh or the state is unstable, so there are no values.", "The remaining notes are on the crystal's structure and ground state.", "The magnetic order is undecided, since the lowest states are too close to rank with confidence."]}, "run_times": {"this_calculation": ["r²SCAN single point (6 atoms, 196 k-points, spin-polarised, light settings): 9 s on 4 vCPUs (AMD EPYC).", "r²SCAN single point with exchange couplings, stopped by an error (6 atoms, 972 k-points, spin-polarised): 58 s on 16 vCPUs (AMD EPYC).", "Together these used 16 vCPU-minutes."]}}